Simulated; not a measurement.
{"formula": "CaYCo4Ge4", "space_group": "P4/mmm", "property": "magnetic moments under pressure", "method": {"name": "r²SCAN, from cells of slightly less and more volume with the shape and atoms relaxed, at 0 K", "program": "dft", "known_error": "In our tests of r²SCAN on three strongly magnetic metals, the net moment's fall with pressure was within 12% of the measured one in two of them, but three times too small in YFe₂, and in 29 crystals whose d ln m/d ln V was 1 or more, another meta-GGA found no magnetic order in half, and typically differed by a factor of two in the rest."}, "notes": ["The remaining notes are on the crystal's structure and ground state.", "r²SCAN puts the magnetic metals Cr, Fe and Co too low in energy beside many of their compounds, so one that has been made can seem unstable, most of all where that element is among its competing phases."], "caution": "The crystal's structure or ground state is in some doubt; see the notes after the results.", "structure": {"cell": {"a": 3.957, "c": 10.155}, "sites": [["Ca", "1a", 0, 0, 0], ["Y", "1d", 0.5, 0.5, 0.5], ["Co", "4i", 0, 0.5, 0.2535], ["Ge", "2g", 0, 0, 0.3728], ["Ge", "2h", 0.5, 0.5, 0.1316]], "relaxed_in": "r²SCAN", "starting_structure": "a guess, made by putting other elements into a structure that a learned potential had relaxed, and scaling its cell"}, "values": {"log_moment_slope_with_log_volume": 7.09, "hydrostatic_bulk_modulus_GPa": 96.8}, "ground_state": {"method": "r²SCAN", "program": "dft", "energy_above_hull_meV_per_atom": 6, "magnetic_order": "antiferromagnetic"}, "notes_on_the_results": {"notes": ["With 2% less and more volume (steps of 0.02 in ln V), and the shape and atoms relaxed, in the same magnetic order, the pressure changes by +2.02 and −1.85 GPa, which is a bulk modulus of 96.8 GPa. Each 1% of volume changes a by 0.34% and c by 0.32%.", "The integral of the spin density's size, which is 0.40 μB per atom, changes by −15.80% when squeezed and by +12.58% when stretched, so d ln m/d ln V is 7.09.", "The remaining notes are on the crystal's structure and ground state.", "DFT often gives a metal weak moments that the real one lacks, so this one's may not be real."]}, "run_times": {"this_property": ["r²SCAN relaxation in a fixed cell, 5 runs (10 atoms, 588 k-points, spin-polarised): from 26 s (2 steps) to 48 s (3 steps) on 16 vCPUs, summing to 3.3 min."]}}